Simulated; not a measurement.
{"formula": "BaAg2Cl6", "space_group": "Immm", "property": "relaxed structure and formation energy", "method": {"name": "r²SCAN+rVV10", "program": "dft"}, "notes": ["A learned potential took the relaxation's first steps, and DFT finished it. No distortion of lower symmetry was looked for, except any that an order of spins or orbitals brings, so the crystal may be unstable against one.", "The hull is built from a list of measured and predicted phases of these elements, in the same method. Most of those were relaxed by a learned potential and then loosely by DFT, which in a few left the potential's cell as it was.", "In our tests the cohesive energies of 22 transition metals missed by 0.4 eV per atom on average, and a compound carries its elements' errors in proportion.", "The states at the Fermi level are averaged over about 0.1 eV.", "A label such as Cl1 counts that element's sites, in the structure's order.", "The formation energy is relative to fcc Ag, bcc Ba and Cl₂ molecules.", "Our list of phases has no other structure of this formula, so none was compared."], "caution": "Some of these results are doubtful; see the notes after them.", "values": {"formation_energy_eV_per_atom": -1.372, "energy_above_hull_meV_per_atom": 22, "cohesive_energy_eV_per_atom": 3.2, "band_gap_eV": 0.0, "states_at_fermi_level_per_eV_per_atom": 0.33, "unenhanced_sommerfeld_coefficient_mJ_per_K2_per_mol_of_atoms": 0.78, "density_g_per_cm3": 4.01, "volume_Å3_per_atom": 26.02, "magnetic_order": "none", "dimensions_of_bonding": 3, "is_polar": false, "nearest_neighbours_Å": {"Ag–Cl": 2.38, "Ba–Cl": 3.08}, "neighbours": {"Ag": "6 Cl at 2.38 to 2.83 Å [AgCl₆ octahedron, uneven bonds]", "Ba": "8 Cl (4 at 3.08 and 4 at 3.21 Å) [BaCl₈ cube; 2 more Cl at 3.91 Å]", "Cl1": "1 Ag at 2.39 Å and 2 Ba at 3.08 Å", "Cl2": "1 Ag at 2.38 Å and 2 Ba at 3.21 Å", "Cl3": "4 Ag (2 at 2.61 and 2 at 2.83 Å)"}, "shortest_distances_of_other_pairs_Å": {"Ag–Ag": 3.85}, "lowest_mixture_of_other_formulas": [{"formula": "Ag3Cl5", "space_group": "C2/m", "share_of_atoms": 0.593, "formation_energy_eV_per_atom": -0.621, "structure_is_by_analogy": true}, {"formula": "BaCl2", "space_group": "Pnma", "share_of_atoms": 0.333, "formation_energy_eV_per_atom": -3.03, "structure_is_from": "the Materials Project"}, {"formula": "Cl2", "space_group": "Cmce", "share_of_atoms": 0.074, "formation_energy_eV_per_atom": -0.207, "structure_is_from": "the Materials Project"}], "energy_above_that_mixture_meV_per_atom": 22}, "structure": {"cell": {"a": 5.212, "b": 5.654, "c": 15.888}, "sites": [["Ag", "4i", 0, 0, 0.2536], ["Ba", "2b", 0, 0.5, 0.5], ["Cl", "4i", 0, 0, 0.1032], ["Cl", "4i", 0, 0, 0.4037], ["Cl", "4j", 0.5, 0, 0.2461]], "relaxed_in": "r²SCAN+rVV10", "before_relaxation": {"source": "a calculated one from the Alexandria database", "space_group": "Immm", "cell": {"a": 5.371, "b": 5.784, "c": 15.941}, "sites": [["Ag", "4i", 0, 0, 0.2529], ["Ba", "2b", 0, 0.5, 0.5], ["Cl", "4i", 0, 0, 0.1015], ["Cl", "4i", 0, 0, 0.404], ["Cl", "4j", 0.5, 0, 0.2444]]}}, "notes_on_the_results": {"notes": ["Through its 6 Cl, Ag shares edges with 4 Ag, and corners with 4 Ag (Ag–Cl–Ag 175 to 180°) and 4 Ba. Through its 8 Cl, Ba shares edges with 4 Ba, and corners with 8 Ag.", "The relaxed crystal is itself among the listed phases, one from Alexandria.", "No lower state came from starting with parallel or opposed spins.", "By the formula's charges, there are holes on its Ag or its anions, which r²SCAN+rVV10 may spread too far. So the real crystal may have moments or a gap, as most other salts with such holes do in our calculations."], "on_the_method": {"known_error": "On compounds with a large volume per atom in our tests, it missed measured formation enthalpies by 0.06 eV per atom and volumes by 1.7% on average. Its competing phases and elements may have used any of our builds. Put on one zero, their energies agreed within 0.13 meV per atom in nine of ten, but about one magnetic run in fifty ended in another state."}}, "run_times": {"relaxation_and_ground_state": ["The learned potential PET-MAD, first guess at the structure, which DFT may not use (9 atoms): 13 s on 4 vCPUs (Intel Xeon).", "r²SCAN+rVV10 single point, 16 runs: from 9 s (9 atoms, 36 k-points, spin-polarised) to 45 s (18 atoms, 36 k-points, spin-polarised, light settings) on 4 vCPUs, summing to 5.4 min.", "r²SCAN+rVV10 relaxation (9 atoms, 147 k-points, 5 steps): 20 s on 16 vCPUs (Intel Xeon).", "r²SCAN+rVV10 single point with band energies (9 atoms, 200 k-points, bands at 184 k-points): 26 s on 4 vCPUs (Intel Xeon 6975P-C).", "Together these used 29 vCPU-minutes."]}}